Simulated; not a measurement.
{"formula": "LiGa2NbO6", "space_group": "C2/c", "property": "refractive index and optical absorption", "method": {"name": "r²SCAN by independent particles, moved to HSE06's gap, without excitons, local fields, phonons or spin–orbit coupling", "program": "dft", "known_error": "In our tests on 54 crystals with direct gaps over 1.2 eV, it missed the refractive index measured below the gap by 3% on average, while Abbe numbers were about a quarter too high, and absorption near the edge was often only half the measured."}, "notes": ["The onsets share the error of HSE06's gap. In our tests on 35 oxides of early transition metals to which it gave over 4 eV, HSE06's gap was always wider than the measured one, mostly an edge of absorption, by 1.0 eV on average.", "Coordinates of k are in the reciprocal axes of the conventional cell.", "The remaining notes are on the crystal's structure and ground state.", "In a wide-gap oxide of Ti, V, Nb, Ta, Mo or W, the gap in r²SCAN is typically 0 to 15% below the measured edge of absorption, by our tests."], "values": {"refractive_index_at_long_wavelengths": 1.96, "electronic_permittivity": 3.84, "refractive_index_at_589_nm": 2.0, "refractive_index_at_589_nm_by_polarisation": {"along b": 1.93, "at 16° from a": 1.98, "at 26° from c": 2.09}, "birefringence_at_long_wavelengths": 0.137, "birefringence_at_589_nm": 0.152, "abbe_number": 32, "onset_of_direct_absorption_at_1_per_μm_eV": 5.18, "onset_above_band_gap_eV": 0.25, "onset_of_direct_absorption_at_10_per_μm_eV": 5.66, "direct_absorption_at_589_nm_per_μm": 0, "efficiency_of_an_ideal_solar_cell_0.5_μm_thick_by_direct_absorption_percent": 0.0}, "structure": {"cell": {"a": 9.64, "b": 9.098, "c": 5.225, "beta": 99.73}, "sites": [["Li", "4e", 0, 0.0954, 0.25], ["Ga", "8f", 0.1871, 0.4115, 0.3097], ["Nb", "4e", 0, 0.755, 0.25], ["O", "8f", 0.1061, 0.2672, 0.0938], ["O", "8f", 0.1187, 0.0995, 0.6309], ["O", "8f", 0.1331, 0.4152, 0.633]], "relaxed_in": "r²SCAN", "starting_structure": "a calculated one from the Alexandria database"}, "ground_state": {"method": "r²SCAN", "program": "dft", "energy_above_hull_meV_per_atom": 48, "magnetic_order": "none"}, "notes_on_the_results": {"notes": ["Every transition is moved up by 1.13 eV, which makes the least direct gap 4.93 eV, as in HSE06. That is also its band gap.", "The transition across r²SCAN's least direct gap, at the zone-boundary point k = (1, 0, 0), is weak: its Kane energy 2|p|²/m is 0.11 eV, as a mean over polarisations. The first transition at that point whose mean Kane energy is 1 eV or more lies 0.82 eV higher.", "Some polarisation reaches 1 per μm at 4.99 eV, and at 5.47 eV all of them do, a spread of 0.48 eV. The first polarisation lies at 10° from a and the last nearly perpendicular to the ab plane, 75° apart.", "Up to 12 eV, the mean ε₂, smoothed by 0.1 eV, has a peak of 5.8 at 6.3 eV."]}, "run_times": {"this_property": ["HSE06 single point with band energies (20 atoms, 24 k-points, bands at 4 k-points): 22 s on 16 vCPUs (Intel Xeon).", "r²SCAN single point with independent-particle optics (20 atoms, 72 k-points, 36-point k-mesh for the optics, 141 bands, k·p interpolation between the k-points): 75 s on 4 vCPUs (Intel Xeon).", "r²SCAN single point with independent-particle optics (20 atoms, 72 k-points, 1 k-point for the optics, 43 empty bands): 32 s on 4 vCPUs (Intel Xeon).", "Together these used 13 vCPU-minutes."]}}